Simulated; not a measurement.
{"formula": "Sr2Ni3Sn2", "space_group": "Pmma", "property": "electric field gradients and quadrupole couplings", "method": {"name": "r²SCAN", "program": "our DFT code", "known_error": "In our tests on 74 crystals, none a known magnet or with a U, 83 quadrupole couplings lay typically 10% from the measured ones, but small ones can be far off, and in four salts with nearly degenerate d orbitals Fe's Mössbauer splittings were mostly 1.6 to 3 times too large."}, "notes": ["The gradients are for atoms at rest. Vzz is the tensor's principal value of largest size. A coupling is the size of eQVzz/h, for the isotope's tabulated quadrupole moment Q (Stone, IAEA, INDC(NDS)-0833, 2021). A site's number counts its element's sites in the structure's order.", "Spin–orbit coupling is left out, which can move the gradients at and beside Sn. In our tests it moved some heavy elements' by next to nothing, and Bi's in Bi₂Se₃ by over half."], "caution": "Some of these results are doubtful; see the notes after them.", "structure": {"cell": {"a": 9.673, "b": 4.312, "c": 7.587}, "sites": [["Sr", "2a", 0, 0, 0], ["Sr", "2f", 0.25, 0.5, 0.3327], ["Ni", "2e", 0.25, 0, 0.6707], ["Ni", "4j", 0.0768, 0.5, 0.6419], ["Sn", "2c", 0, 0, 0.5], ["Sn", "2f", 0.25, 0.5, 0.8836]], "relaxed_in": "r²SCAN", "starting_structure": "a guess, made by putting other elements into a structure that a learned potential had relaxed, and scaling its cell"}, "values": {"sites": {"Sr1": {"Vzz_1e21_V_per_m2": 7.96, "asymmetry": 0.63, "isotope": "87Sr", "quadrupole_coupling_size_MHz": 58.7, "highest_NQR_line_MHz": 9.46}, "Sr2": {"Vzz_1e21_V_per_m2": 6.06, "asymmetry": 0.31, "isotope": "87Sr", "quadrupole_coupling_size_MHz": 44.7, "highest_NQR_line_MHz": 7.39}, "Ni1": {"Vzz_1e21_V_per_m2": 1.26, "asymmetry": 0.82, "Vzz_axis": "along c", "isotope": "61Ni", "quadrupole_coupling_size_MHz": 4.93, "highest_NQR_line_MHz": 2.73}, "Ni2": {"Vzz_1e21_V_per_m2": -2.97, "asymmetry": 0.52, "Vzz_axis": "towards a neighbouring Ni", "isotope": "61Ni", "quadrupole_coupling_size_MHz": 11.6, "highest_NQR_line_MHz": 6.09}, "Sn1": {"Vzz_1e21_V_per_m2": -17.2, "asymmetry": 0.88}, "Sn2": {"Vzz_1e21_V_per_m2": 14.0, "asymmetry": 0.23}}}, "ground_state": {"method": "r²SCAN", "program": "our DFT code", "energy_above_hull_meV_per_atom": 97, "magnetic_order": "ferromagnetic", "kind_of_order_is_decided_in_this_method": false}, "notes_on_the_results": {"notes": ["The run for the nuclei lost most of the crystal's weak moments, so its values aren't those of the magnetic state.", "By Löwdin's projections, Ni1's d orbitals hold 8.92 electrons, and dxy + dx²−y² − (dxz + dyz)/2 − dz² is −0.06, with z along the axis of Vzz; Ni2's d orbitals hold 8.95 electrons, and dxy + dx²−y² − (dxz + dyz)/2 − dz² is +0.06, with z along the axis of Vzz. These counts move charge from anions to cations, so they compare only between sites with like neighbours, and to about 0.03 electron. A positive imbalance makes Vzz more positive, but uneven p orbitals, which aren't counted, often outweigh it.", "The gradient at Ni1 and Ni2 is less sure than the known error says. In our repeats of gradients over 0.3 × 10²¹ V/m² that passed our other checks, our DFT code's and VASP's sizes differed by over a quarter at 17 of 48 sites of Ni and 12 of 44 of Ir, against 4% of all others.", "At Sr1, Sr2, Sn1 and Sn2, a coarser mesh of k-points may change the gradient by up to a quarter, or by 0.04 × 10²¹ V/m² where it is small.", "Where the asymmetry is near 1, Vzz's sign and axis say little.", "The remaining notes are on the crystal's structure and ground state.", "The magnetic order is undecided, since the lowest states are too close to rank with confidence. DFT often gives a metal weak moments that the real one lacks, so this one's may not be real."]}, "run_times": {"this_property": ["Our DFT code, r²SCAN single point with electric field gradients, 2 runs (14 atoms, spin-polarised): 1.8 min (280 k-points) and 3.0 min (600 k-points) on 16 vCPUs (AMD EPYC).", "Our DFT code, r²SCAN single point (14 atoms, 288 k-points, spin-polarised): 66 s on 16 vCPUs (AMD EPYC).", "Together these used 93 vCPU-minutes."]}}